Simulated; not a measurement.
{"series": "A free film of polar orthorhombic (Pca2₁) ZrO2 with (101) faces, 8 layers of cations thick, at its crystal's own lattice, with n × (H2O taken up) on each face of the cell", "what_changes": "the number n", "about": "These values are gathered from the members' own records, and the series may have further members that aren't given here. A pair of members is compared in the methods that have both. The methods disagree on it if two put it in opposite orders, each by more than any stated margin, and it's otherwise too close to tell if one is within that margin. Signs are counted likewise. A percentage is null where the mean size is within the margin. Agreement between methods doesn't show that they're right.", "quantities": [{"quantity": "the film's energy over the compound's usual crystal, against free H2O at 0 K, in meV per cation", "methods_and_checks": ["Single points, in VASP unless another code is named, on r²SCAN+rVV10 structures that the learned potential PET-MAD searched, at 0 K with static nuclei. One-shot HSE06 is HSE06's energy and levels on r²SCAN+rVV10's orbitals, without self-consistency. r²SCAN+rVV10's adsorption energies of water, with no vibrations, against 10 heats measured on oxides' powders: 39% off on average (our mark is 25%), and 10 are too large in size; the changes between them are 59% off (mark 50%), and 26 of 33 go the right way. This missed our marks. r²SCAN+rVV10's adsorption energies of water and ammonia, with no vibrations, against 6 from thermal desorption off single faces of TiO2 and MgO: 24% off on average (our mark is 25%), and 5 are too large in size; the changes between them are 40% off (mark 50%), and 6 of 6 go the right way. This met our marks. r²SCAN+rVV10's surface energies with water, against 7 measured on powders: 62% off on average (our mark is 25%), and 0 are too large in size; the changes between them are 92% off (mark 50%), and 13 of 17 go the right way. This missed our marks. A search with twice the effort, from another seed, found a lower form, by over 0.02 J/m², in 3 of 34 films with an ending or moved ions that keep their phase. The largest gain was 0.09 J/m², or 8% of their mean surface energy. The records give the forms so found, but a film with no such start may have missed as much."], "members": [{"member": "n = 1", "note": "A film that we count as having left this phase is 0.19 J/m² lower in r²SCAN+rVV10. Its faces have over 11 μC/cm² of uncancelled charge. Any faces with which it leaves its phase are passed over, so its faces needn't be those that it has at other thicknesses. The bare film that its change counts from is only metastable, 0.24 J/m² over one that has left the phase, in r²SCAN+rVV10.", "r²SCAN+rVV10": 382.7, "r²SCAN": 339.5, "PBEsol": 318.6, "LDA": 333.7, "one-shot HSE06": 322.3}, {"member": "n = 2", "note": "A film that we count as having left this phase is 0.34 J/m² lower in r²SCAN+rVV10. Its faces have over 11 μC/cm² of uncancelled charge. Any faces with which it leaves its phase are passed over, so its faces needn't be those that it has at other thicknesses. It lies on another cut of the crystal than the one that breaks the fewest bonds, on which it ended higher or left its phase. Its cut leaves part of a rumpled layer on each face, so each of its layers here joins parts of two. Like films may lie on either cut, and a difference between them can be mainly due to that. The bare film that its change counts from lies on another cut of the crystal, so that change includes rearranging the film from one cut to the other. The bare film that its change counts from is only metastable, 0.24 J/m² over one that has left the phase, in r²SCAN+rVV10.", "r²SCAN+rVV10": 195.6, "r²SCAN": 168.3, "PBEsol": 170.9, "LDA": 144.6, "one-shot HSE06": 176.4}, {"member": "n = 3", "note": "A film that we count as having left this phase is 0.31 J/m² lower in r²SCAN+rVV10. Its faces have over 11 μC/cm² of uncancelled charge. Any faces with which it leaves its phase are passed over, so its faces needn't be those that it has at other thicknesses. The bare film that its change counts from is only metastable, 0.24 J/m² over one that has left the phase, in r²SCAN+rVV10.", "r²SCAN+rVV10": 51.0, "r²SCAN": 49.0, "PBEsol": 37.8, "LDA": -53.0, "one-shot HSE06": 86.2}, {"member": "n = 4", "note": "A film that we count as having left this phase is 0.31 J/m² lower in r²SCAN+rVV10. Its faces have over 11 μC/cm² of uncancelled charge. Any faces with which it leaves its phase are passed over, so its faces needn't be those that it has at other thicknesses. The bare film that its change counts from is only metastable, 0.24 J/m² over one that has left the phase, in r²SCAN+rVV10. Some of its molecules are on no cation, and its levels depend on how those are turned, so they aren't compared.", "r²SCAN+rVV10": -56.7, "r²SCAN": -49.0, "PBEsol": -68.6, "LDA": -192.7, "one-shot HSE06": -3.9}, {"member": "n = 5", "note": "A film that we count as having left this phase is 0.04 J/m² lower in r²SCAN+rVV10. Its faces have over 11 μC/cm² of uncancelled charge. The bare film that its change counts from is only metastable, 0.24 J/m² over one that has left the phase, in r²SCAN+rVV10. Some of its molecules are on no cation, and its levels depend on how those are turned, so they aren't compared.", "r²SCAN+rVV10": -158.7, "r²SCAN": -134.5, "PBEsol": -164.3, "LDA": -336.0, "one-shot HSE06": -70.1}], "agreement": {"margin": 3.0, "all methods": {"on_each_member's_sign": {"agree": 4, "disagree": 1}, "on_each_pair's_order": {"agree": 10, "disagree": 0}}, "r²SCAN against r²SCAN+rVV10": {"on_each_member's_sign": {"agree": 5, "disagree": 0}, "on_each_pair's_order": {"agree": 10, "disagree": 0}, "mean_difference": -8.12, "mean_absolute_difference_as_percent_of_the_mean_size": 12.4, "mean_absolute_difference_in_changes_between_members_as_percent_of_their_mean_size": 12.7}, "PBEsol against r²SCAN+rVV10": {"on_each_member's_sign": {"agree": 5, "disagree": 0}, "on_each_pair's_order": {"agree": 10, "disagree": 0}, "mean_difference": -23.9, "mean_absolute_difference_as_percent_of_the_mean_size": 14.1, "mean_absolute_difference_in_changes_between_members_as_percent_of_their_mean_size": 9.7}, "LDA against r²SCAN+rVV10": {"on_each_member's_sign": {"agree": 4, "disagree": 1}, "on_each_pair's_order": {"agree": 10, "disagree": 0}, "mean_difference": -103.0, "mean_absolute_difference_as_percent_of_the_mean_size": 61.2, "mean_absolute_difference_in_changes_between_members_as_percent_of_their_mean_size": 25.6}, "one-shot HSE06 against r²SCAN+rVV10": {"on_each_member's_sign": {"agree": 5, "disagree": 0}, "on_each_pair's_order": {"agree": 10, "disagree": 0}, "mean_difference": 19.4, "mean_absolute_difference_as_percent_of_the_mean_size": 30.3, "mean_absolute_difference_in_changes_between_members_as_percent_of_their_mean_size": 27.7}}}, {"quantity": "the film's gap, in eV", "methods_and_checks": ["Single points, in VASP unless another code is named, on r²SCAN+rVV10 structures that the learned potential PET-MAD searched, at 0 K with static nuclei. One-shot HSE06 is HSE06's energy and levels on r²SCAN+rVV10's orbitals, without self-consistency. The crystals' ionisation energies in HSE06, one-shot or self-consistent, against 9 from photoemission on oxides and GaN: 7% off on average (our mark is 10%), and 3 are too large in size; the changes between them are 71% off (mark 50%), and 24 of 27 go the right way. This missed our marks. A search with twice the effort, from another seed, found a lower form, by over 0.02 J/m², in 3 of 34 films with an ending or moved ions that keep their phase. The largest gain was 0.09 J/m², or 8% of their mean surface energy. The records give the forms so found, but a film with no such start may have missed as much. With hydrogen on the faces, the levels depend on which of several nearly tied arrangements is lowest. In 33 of our first 94 watered films with several forms, those within 0.1 eV of each other differed by over 0.5 eV in the vacuum's step, and by up to 1.9 eV, or 30% of an ionisation energy. One-shot gaps are wider than self-consistent ones by 10% in TiO2, 32% in CeO2, and within 5% of them in our other compounds that had both."], "members": [{"member": "n = 1", "note": "A film that we count as having left this phase is 0.19 J/m² lower in r²SCAN+rVV10. Its faces have over 11 μC/cm² of uncancelled charge. Any faces with which it leaves its phase are passed over, so its faces needn't be those that it has at other thicknesses. The bare film that its change counts from is only metastable, 0.24 J/m² over one that has left the phase, in r²SCAN+rVV10.", "r²SCAN+rVV10": 3.08, "one-shot HSE06": 4.31}, {"member": "n = 2", "note": "A film that we count as having left this phase is 0.34 J/m² lower in r²SCAN+rVV10. Its faces have over 11 μC/cm² of uncancelled charge. Any faces with which it leaves its phase are passed over, so its faces needn't be those that it has at other thicknesses. It lies on another cut of the crystal than the one that breaks the fewest bonds, on which it ended higher or left its phase. Its cut leaves part of a rumpled layer on each face, so each of its layers here joins parts of two. Like films may lie on either cut, and a difference between them can be mainly due to that. The bare film that its change counts from lies on another cut of the crystal, so that change includes rearranging the film from one cut to the other. The bare film that its change counts from is only metastable, 0.24 J/m² over one that has left the phase, in r²SCAN+rVV10.", "r²SCAN+rVV10": 3.08, "one-shot HSE06": 4.33}, {"member": "n = 3", "note": "A film that we count as having left this phase is 0.31 J/m² lower in r²SCAN+rVV10. Its faces have over 11 μC/cm² of uncancelled charge. Any faces with which it leaves its phase are passed over, so its faces needn't be those that it has at other thicknesses. The bare film that its change counts from is only metastable, 0.24 J/m² over one that has left the phase, in r²SCAN+rVV10.", "r²SCAN+rVV10": 3.0, "one-shot HSE06": 4.29}, {"member": "n = 4", "note": "A film that we count as having left this phase is 0.31 J/m² lower in r²SCAN+rVV10. Its faces have over 11 μC/cm² of uncancelled charge. Any faces with which it leaves its phase are passed over, so its faces needn't be those that it has at other thicknesses. The bare film that its change counts from is only metastable, 0.24 J/m² over one that has left the phase, in r²SCAN+rVV10. Some of its molecules are on no cation, and its levels depend on how those are turned, so they aren't compared."}, {"member": "n = 5", "note": "A film that we count as having left this phase is 0.04 J/m² lower in r²SCAN+rVV10. Its faces have over 11 μC/cm² of uncancelled charge. The bare film that its change counts from is only metastable, 0.24 J/m² over one that has left the phase, in r²SCAN+rVV10. Some of its molecules are on no cation, and its levels depend on how those are turned, so they aren't compared."}], "agreement": {"margin": 0.05, "one-shot HSE06 against r²SCAN+rVV10": {"on_each_member's_sign": {"agree": 3, "disagree": 0}, "on_each_pair's_order": {"agree": 0, "disagree": 0, "too_close_to_tell": 3}, "mean_difference": 1.26, "mean_absolute_difference_as_percent_of_the_mean_size": 41.2, "mean_absolute_difference_in_changes_between_members_as_percent_of_their_mean_size": 75.0}}}, {"quantity": "the energy of the change from the bare film, against free H2O at 0 K, in eV for each (H2O taken up)", "methods_and_checks": ["Single points, in VASP unless another code is named, on r²SCAN+rVV10 structures that the learned potential PET-MAD searched, at 0 K with static nuclei. One-shot HSE06 is HSE06's energy and levels on r²SCAN+rVV10's orbitals, without self-consistency. r²SCAN+rVV10's adsorption energies of water, with no vibrations, against 10 heats measured on oxides' powders: 39% off on average (our mark is 25%), and 10 are too large in size; the changes between them are 59% off (mark 50%), and 26 of 33 go the right way. This missed our marks. r²SCAN+rVV10's adsorption energies of water and ammonia, with no vibrations, against 6 from thermal desorption off single faces of TiO2 and MgO: 24% off on average (our mark is 25%), and 5 are too large in size; the changes between them are 40% off (mark 50%), and 6 of 6 go the right way. This met our marks. r²SCAN+rVV10's surface energies with water, against 7 measured on powders: 62% off on average (our mark is 25%), and 0 are too large in size; the changes between them are 92% off (mark 50%), and 13 of 17 go the right way. This missed our marks. A search with twice the effort, from another seed, found a lower form, by over 0.02 J/m², in 3 of 34 films with an ending or moved ions that keep their phase. The largest gain was 0.09 J/m², or 8% of their mean surface energy. The records give the forms so found, but a film with no such start may have missed as much."], "members": [{"member": "n = 1", "note": "A film that we count as having left this phase is 0.19 J/m² lower in r²SCAN+rVV10. Its faces have over 11 μC/cm² of uncancelled charge. Any faces with which it leaves its phase are passed over, so its faces needn't be those that it has at other thicknesses. The bare film that its change counts from is only metastable, 0.24 J/m² over one that has left the phase, in r²SCAN+rVV10.", "r²SCAN+rVV10": -2.177, "r²SCAN": -2.083, "PBEsol": -1.998, "LDA": -2.333, "one-shot HSE06": -2.041}, {"member": "n = 2", "note": "A film that we count as having left this phase is 0.34 J/m² lower in r²SCAN+rVV10. Its faces have over 11 μC/cm² of uncancelled charge. Any faces with which it leaves its phase are passed over, so its faces needn't be those that it has at other thicknesses. It lies on another cut of the crystal than the one that breaks the fewest bonds, on which it ended higher or left its phase. Its cut leaves part of a rumpled layer on each face, so each of its layers here joins parts of two. Like films may lie on either cut, and a difference between them can be mainly due to that. The bare film that its change counts from lies on another cut of the crystal, so that change includes rearranging the film from one cut to the other. The bare film that its change counts from is only metastable, 0.24 J/m² over one that has left the phase, in r²SCAN+rVV10.", "r²SCAN+rVV10": -1.837, "r²SCAN": -1.727, "PBEsol": -1.59, "LDA": -1.923, "one-shot HSE06": -1.604}, {"member": "n = 3", "note": "A film that we count as having left this phase is 0.31 J/m² lower in r²SCAN+rVV10. Its faces have over 11 μC/cm² of uncancelled charge. Any faces with which it leaves its phase are passed over, so its faces needn't be those that it has at other thicknesses. The bare film that its change counts from is only metastable, 0.24 J/m² over one that has left the phase, in r²SCAN+rVV10.", "r²SCAN+rVV10": -1.61, "r²SCAN": -1.469, "PBEsol": -1.415, "LDA": -1.809, "one-shot HSE06": -1.31}, {"member": "n = 4", "note": "A film that we count as having left this phase is 0.31 J/m² lower in r²SCAN+rVV10. Its faces have over 11 μC/cm² of uncancelled charge. Any faces with which it leaves its phase are passed over, so its faces needn't be those that it has at other thicknesses. The bare film that its change counts from is only metastable, 0.24 J/m² over one that has left the phase, in r²SCAN+rVV10. Some of its molecules are on no cation, and its levels depend on how those are turned, so they aren't compared.", "r²SCAN+rVV10": -1.423, "r²SCAN": -1.298, "PBEsol": -1.274, "LDA": -1.636, "one-shot HSE06": -1.162}, {"member": "n = 5", "note": "A film that we count as having left this phase is 0.04 J/m² lower in r²SCAN+rVV10. Its faces have over 11 μC/cm² of uncancelled charge. The bare film that its change counts from is only metastable, 0.24 J/m² over one that has left the phase, in r²SCAN+rVV10. Some of its molecules are on no cation, and its levels depend on how those are turned, so they aren't compared.", "r²SCAN+rVV10": -1.302, "r²SCAN": -1.175, "PBEsol": -1.172, "LDA": -1.538, "one-shot HSE06": -1.036}], "agreement": {"margin": 0.03, "all methods": {"on_each_member's_sign": {"agree": 5, "disagree": 0}, "on_each_pair's_order": {"agree": 10, "disagree": 0}}, "r²SCAN against r²SCAN+rVV10": {"on_each_member's_sign": {"agree": 5, "disagree": 0}, "on_each_pair's_order": {"agree": 10, "disagree": 0}, "mean_difference": 0.119, "mean_absolute_difference_as_percent_of_the_mean_size": 7.2, "mean_absolute_difference_in_changes_between_members_as_percent_of_their_mean_size": 5.1}, "PBEsol against r²SCAN+rVV10": {"on_each_member's_sign": {"agree": 5, "disagree": 0}, "on_each_pair's_order": {"agree": 10, "disagree": 0}, "mean_difference": 0.18, "mean_absolute_difference_as_percent_of_the_mean_size": 10.8, "mean_absolute_difference_in_changes_between_members_as_percent_of_their_mean_size": 12.9}, "LDA against r²SCAN+rVV10": {"on_each_member's_sign": {"agree": 5, "disagree": 0}, "on_each_pair's_order": {"agree": 10, "disagree": 0}, "mean_difference": -0.178, "mean_absolute_difference_as_percent_of_the_mean_size": 10.7, "mean_absolute_difference_in_changes_between_members_as_percent_of_their_mean_size": 16.5}, "one-shot HSE06 against r²SCAN+rVV10": {"on_each_member's_sign": {"agree": 5, "disagree": 0}, "on_each_pair's_order": {"agree": 10, "disagree": 0}, "mean_difference": 0.239, "mean_absolute_difference_as_percent_of_the_mean_size": 14.3, "mean_absolute_difference_in_changes_between_members_as_percent_of_their_mean_size": 16.7}}}, {"quantity": "the vacuum's level beside the polarisation's negative face, over that beside its positive one, in eV", "methods_and_checks": ["Single points, in VASP unless another code is named, on r²SCAN+rVV10 structures that the learned potential PET-MAD searched, at 0 K with static nuclei. One-shot HSE06 is HSE06's energy and levels on r²SCAN+rVV10's orbitals, without self-consistency. It hasn't been checked against measurements. A search with twice the effort, from another seed, found a lower form, by over 0.02 J/m², in 3 of 34 films with an ending or moved ions that keep their phase. The largest gain was 0.09 J/m², or 8% of their mean surface energy. The records give the forms so found, but a film with no such start may have missed as much. With hydrogen on the faces, the levels depend on which of several nearly tied arrangements is lowest. In 33 of our first 94 watered films with several forms, those within 0.1 eV of each other differed by over 0.5 eV in the vacuum's step, and by up to 1.9 eV, or 30% of an ionisation energy."], "members": [{"member": "n = 1", "note": "A film that we count as having left this phase is 0.19 J/m² lower in r²SCAN+rVV10. Its faces have over 11 μC/cm² of uncancelled charge. Any faces with which it leaves its phase are passed over, so its faces needn't be those that it has at other thicknesses. The bare film that its change counts from is only metastable, 0.24 J/m² over one that has left the phase, in r²SCAN+rVV10.", "r²SCAN+rVV10": 1.61, "r²SCAN": 1.61, "PBEsol": 1.45, "LDA": 1.45}, {"member": "n = 2", "note": "A film that we count as having left this phase is 0.34 J/m² lower in r²SCAN+rVV10. Its faces have over 11 μC/cm² of uncancelled charge. Any faces with which it leaves its phase are passed over, so its faces needn't be those that it has at other thicknesses. It lies on another cut of the crystal than the one that breaks the fewest bonds, on which it ended higher or left its phase. Its cut leaves part of a rumpled layer on each face, so each of its layers here joins parts of two. Like films may lie on either cut, and a difference between them can be mainly due to that. The bare film that its change counts from lies on another cut of the crystal, so that change includes rearranging the film from one cut to the other. The bare film that its change counts from is only metastable, 0.24 J/m² over one that has left the phase, in r²SCAN+rVV10.", "r²SCAN+rVV10": 2.46, "r²SCAN": 2.45, "PBEsol": 2.28, "LDA": 2.33}, {"member": "n = 3", "note": "A film that we count as having left this phase is 0.31 J/m² lower in r²SCAN+rVV10. Its faces have over 11 μC/cm² of uncancelled charge. Any faces with which it leaves its phase are passed over, so its faces needn't be those that it has at other thicknesses. The bare film that its change counts from is only metastable, 0.24 J/m² over one that has left the phase, in r²SCAN+rVV10.", "r²SCAN+rVV10": 2.38, "r²SCAN": 2.37, "PBEsol": 2.2, "LDA": 2.24}], "agreement": {"margin": 0.05, "all methods": {"on_each_member's_sign": {"agree": 3, "disagree": 0}, "on_each_pair's_order": {"agree": 3, "disagree": 0}}, "r²SCAN against r²SCAN+rVV10": {"on_each_member's_sign": {"agree": 3, "disagree": 0}, "on_each_pair's_order": {"agree": 3, "disagree": 0}, "mean_difference": -0.00667, "mean_absolute_difference_as_percent_of_the_mean_size": 0.3, "mean_absolute_difference_in_changes_between_members_as_percent_of_their_mean_size": 1.2}, "PBEsol against r²SCAN+rVV10": {"on_each_member's_sign": {"agree": 3, "disagree": 0}, "on_each_pair's_order": {"agree": 3, "disagree": 0}, "mean_difference": -0.173, "mean_absolute_difference_as_percent_of_the_mean_size": 8.1, "mean_absolute_difference_in_changes_between_members_as_percent_of_their_mean_size": 2.4}, "LDA against r²SCAN+rVV10": {"on_each_member's_sign": {"agree": 3, "disagree": 0}, "on_each_pair's_order": {"agree": 3, "disagree": 0}, "mean_difference": -0.143, "mean_absolute_difference_as_percent_of_the_mean_size": 6.7, "mean_absolute_difference_in_changes_between_members_as_percent_of_their_mean_size": 3.5}}}, {"quantity": "the polar shift in the film's middle, as a percentage of the crystal's", "methods_and_checks": ["Single points, in VASP unless another code is named, on r²SCAN+rVV10 structures that the learned potential PET-MAD searched, at 0 K with static nuclei. One-shot HSE06 is HSE06's energy and levels on r²SCAN+rVV10's orbitals, without self-consistency. It hasn't been checked against measurements. A search with twice the effort, from another seed, found a lower form, by over 0.02 J/m², in 3 of 34 films with an ending or moved ions that keep their phase. The largest gain was 0.09 J/m², or 8% of their mean surface energy. The records give the forms so found, but a film with no such start may have missed as much. With hydrogen on the faces, the levels depend on which of several nearly tied arrangements is lowest. In 33 of our first 94 watered films with several forms, those within 0.1 eV of each other differed by over 0.5 eV in the vacuum's step, and by up to 1.9 eV, or 30% of an ionisation energy."], "members": [{"member": "n = 1", "note": "A film that we count as having left this phase is 0.19 J/m² lower in r²SCAN+rVV10. Its faces have over 11 μC/cm² of uncancelled charge. Any faces with which it leaves its phase are passed over, so its faces needn't be those that it has at other thicknesses. The bare film that its change counts from is only metastable, 0.24 J/m² over one that has left the phase, in r²SCAN+rVV10.", "r²SCAN+rVV10": 48.0}, {"member": "n = 2", "note": "A film that we count as having left this phase is 0.34 J/m² lower in r²SCAN+rVV10. Its faces have over 11 μC/cm² of uncancelled charge. Any faces with which it leaves its phase are passed over, so its faces needn't be those that it has at other thicknesses. It lies on another cut of the crystal than the one that breaks the fewest bonds, on which it ended higher or left its phase. Its cut leaves part of a rumpled layer on each face, so each of its layers here joins parts of two. Like films may lie on either cut, and a difference between them can be mainly due to that. The bare film that its change counts from lies on another cut of the crystal, so that change includes rearranging the film from one cut to the other. The bare film that its change counts from is only metastable, 0.24 J/m² over one that has left the phase, in r²SCAN+rVV10.", "r²SCAN+rVV10": 48.0}, {"member": "n = 3", "note": "A film that we count as having left this phase is 0.31 J/m² lower in r²SCAN+rVV10. Its faces have over 11 μC/cm² of uncancelled charge. Any faces with which it leaves its phase are passed over, so its faces needn't be those that it has at other thicknesses. The bare film that its change counts from is only metastable, 0.24 J/m² over one that has left the phase, in r²SCAN+rVV10.", "r²SCAN+rVV10": 58.0}, {"member": "n = 4", "note": "A film that we count as having left this phase is 0.31 J/m² lower in r²SCAN+rVV10. Its faces have over 11 μC/cm² of uncancelled charge. Any faces with which it leaves its phase are passed over, so its faces needn't be those that it has at other thicknesses. The bare film that its change counts from is only metastable, 0.24 J/m² over one that has left the phase, in r²SCAN+rVV10. Some of its molecules are on no cation, and its levels depend on how those are turned, so they aren't compared.", "r²SCAN+rVV10": 48.0}, {"member": "n = 5", "note": "A film that we count as having left this phase is 0.04 J/m² lower in r²SCAN+rVV10. Its faces have over 11 μC/cm² of uncancelled charge. The bare film that its change counts from is only metastable, 0.24 J/m² over one that has left the phase, in r²SCAN+rVV10. Some of its molecules are on no cation, and its levels depend on how those are turned, so they aren't compared.", "r²SCAN+rVV10": 44.0}]}]}